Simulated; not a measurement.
{"property": "hyperfine couplings of a paramagnetic defect, as ESR and ENDOR would see them", "host": "monoclinic ZrO₂", "formula": "ZrO2", "defect": "Al on a site of Zr next to Y on a site of Zr", "symbol": "Al_Zr–Y_Zr", "charge": -1, "spin_S": "1/2", "method": "Every coupling is calculated by DFT, and not measured, in the plane-wave PAW program VASP 6.6.1 (a patched build), with the tensors as in Szász, Hornos, Marsman and Gali (Phys. Rev. B 88, 075202). Each is under its method's name: the screened hybrid HSE06; DD-PBE0, an unscreened hybrid with a share of 1/ε∞ = 0.206 of exact exchange (with ε∞ from r²SCAN in our DFT code); the meta-GGA r²SCAN; or the GGA PBEsol. With less exact exchange a trapped carrier tends to spread further. The cell has 144 sites, on r²SCAN's lattice from our DFT code, with the Γ point alone, a cutoff of 400 eV and the PAW files Al_GW, O, Y_sv and Zr_sv_GW. The starting structure and the spin came from an earlier search over sites, shapes and spins, in r²SCAN and HSE06 in our DFT code. HSE06 relaxed it at that spin, aiming at forces under 0.05 eV/Å. Each method was then made self-consistent at that one structure and spin, from HSE06's orbitals. The contact term includes VASP's perturbative term for the core's polarisation at O, which VASP finds with a GGA's potential in every method. It leaves out the frozen core's polarisation at Al, Y and Zr. The calculation is scalar-relativistic, with no spin–orbit coupling, and so has no g shift and no orbital term. It has no vibrations either. Nuclear spins, moments and abundances are from EasySpin's table, after Stone (IAEA INDC(NDS)-0658 and 0650).", "lab_check": "For nuclei other than transition-metal guests' own, the method passed its check against 73 measured couplings of 45 centres: HSE06's median error in a coupling's size was 7%, with 65 within 30%. DD-PBE0's was 7%, r²SCAN's 10% and PBEsol's 19%. HSE06's median error in 16 measured quadrupole couplings' sizes was 8%, and 58 of 71 centres had the point group of their source's model. Signs weren't checked, and many of the measured values were read from abstracts or from others' tables. Another 8 measured centres have no finished calculation.", "known_error": "In tests in HSE06 on a few centres, the largest coupling of the atom with the most spin changed by up to 7% in a cell twice as large (5 centres, in SiC, AlN, Si₃N₄ and HfO₂), by up to 3% with a higher cutoff and finer grids (9 centres), and by under 1% when relaxed further (10). In the first two of those tests, weaker couplings changed by up to 11% and 6%. All of those were at the Γ point. For five more centres in smaller cells of InGaZnO₄, In₂O₃ and ZnO, three of them at a mean-value point, the higher cutoff and finer grids changed none by over 4%. In narrower gaps the spin reaches further, and the errors are larger: for Se⁺ in Si, in PBEsol, 512 sites on a mesh changed the nearest Si's coupling by about 20%, and a weaker one by over a factor of two. Each PAW file was tested on a few small radicals or free ions, against all-electron X2C in PySCF in the same functional, with the coupling's operator by our own code. Each isotope below has VASP's error in a for the worst test with s-like spin, and for the worst with pure p or d spin, whose a comes from polarisation alone, where there was such a test. Those errors are percentages of the all-electron HSE06 value, and a positive one lies on the side away from zero. With p or d spin, much of r²SCAN's and PBEsol's difference from HSE06 in a is this error in the core's treatment, so b and the atoms' spins compare the functionals more fairly. The field gradients weren't tested in that way. Quadrupole couplings of B, Zn, Ga, Ge and In may be somewhat off. Searching 61 defects again, with three times the random moves, found a lower state at 7 of their 183 stable charges (4%).", "definitions": "Couplings are for H = S·A·I, with the state's whole spin S, and include the sign of the isotope's magnetic moment. The isotropic part a is the contact term. The axial part b is half of the dipolar principal value of largest size, so an axial tensor has a + 2b along its axis and a − b across it. At g = 2, 28.0 MHz splits a line by 1 mT. Vzz is the electric field gradient's principal value of largest size, and η is |Vxx − Vyy|/|Vzz|. In the methods other than HSE06, b and Vzz are from the principal values whose axes lie nearest to HSE06's. An atom's spin is the net spin, in electrons, of all the space that is nearer to it than to any other atom, so a vacancy's is shared among its neighbours. The parts by angular momentum are those within its PAW sphere, which misses much of a diffuse orbital and can take in some of a neighbour's. Places are in Å from the defect's middle. They and the axes are in the Cartesian frame of the primitive cell below. A small v is a vacancy.", "notes": ["In the search this charge was never the lowest, at any Fermi level in the gap, so it would be seen only out of equilibrium, as after light or irradiation.", "The quadrupole coupling of Al may be somewhat too small, through its PAW file.", "A small a of Zr is rough, and wasn't used in finding the point group. The couplings were calculated with VASP's fine grid doubled. "], "structure_in_HSE06": {"in_words": "One Al lies 0.34 Å from a 7-fold site of Zr, with 6 O at 1.86 to 2.12 Å. One Y lies on a 7-fold site of Zr, with 7 O at 2.16 to 2.57 Å. Those two atoms are 3.99 Å apart.", "atoms_as_element_x_y_z_spin": ["Al 1.40 1.38 -0.33 -0.01", "Y -1.40 -1.38 0.33 0.01", "O -0.23 2.29 -0.40 0.01", "O 0.77 -0.06 0.72 0.57", "O 0.67 0.52 -1.91 0.01", "O 2.47 2.70 -1.31 0.00", "O 2.14 2.48 1.23 0.00", "O 2.97 0.12 -1.00 0.00", "O -0.21 -3.01 -0.44 0.00", "O -0.63 -2.12 2.28 0.00", "O -2.19 0.12 -1.12 0.00", "O -3.05 -2.59 1.37 0.00", "O -2.61 0.17 1.60 0.00", "O -2.62 -2.52 -1.34 0.00", "O 2.69 -0.08 1.75 0.41"]}, "spin_on_all_atoms_by_element": {"HSE06": {"Al": -0.01, "O": 1.02, "Y": 0.01, "Zr": -0.03}, "DD-PBE0": {"Al": -0.01, "O": 1.02, "Y": 0.01, "Zr": -0.02}, "r²SCAN": {"Al": -0.01, "O": 1.02, "Y": 0.01, "Zr": -0.02}, "PBEsol": {"Al": 0.0, "O": 1.01, "Y": 0.01, "Zr": -0.01}}, "isotopes": {"²⁷Al": {"I": "5/2", "γ/2π_MHz/T": 11.103, "Q_barn": 0.1466, "natural_abundance_percent": 100.0, "tests_on_radicals": {"with s-like spin": {"all_electron_a_in_HSE06_MHz": 640, "VASP's_error_percent": {"HSE06": -1, "r²SCAN": -5, "PBEsol": 0}}, "with pure p spin": {"all_electron_a_in_HSE06_MHz": -118, "VASP's_error_percent": {"HSE06": 4, "r²SCAN": 11, "PBEsol": -4}}, "VASP's_error_in_b_in_HSE06_percent": 0}}, "⁸⁹Y": {"I": "1/2", "γ/2π_MHz/T": -2.095, "natural_abundance_percent": 100.0, "tests_on_radicals": {"with pure d spin": "none", "with s-like spin": {"all_electron_a_in_HSE06_MHz": -782, "VASP's_error_percent": {"HSE06": 3, "r²SCAN": 4, "PBEsol": 3}}, "VASP's_error_in_b_in_HSE06_percent": 8}}, "¹⁷O": {"I": "5/2", "γ/2π_MHz/T": -5.774, "Q_barn": -0.0256, "natural_abundance_percent": 0.038, "tests_on_radicals": {"with s-like spin": {"all_electron_a_in_HSE06_MHz": -275, "VASP's_error_percent": {"HSE06": 3, "r²SCAN": 15, "PBEsol": 6}}, "with pure p spin": {"all_electron_a_in_HSE06_MHz": -58.8, "VASP's_error_percent": {"HSE06": 5, "r²SCAN": 69, "PBEsol": 19}}, "VASP's_error_in_b_in_HSE06_percent": 2}}, "⁹¹Zr": {"I": "5/2", "γ/2π_MHz/T": -3.975, "Q_barn": -0.176, "natural_abundance_percent": 11.22, "tests_on_radicals": {"with pure d spin": {"all_electron_a_in_HSE06_MHz": 241, "VASP's_error_percent": {"HSE06": 16, "r²SCAN": 58}}, "with s-like spin": {"all_electron_a_in_HSE06_MHz": -255, "VASP's_error_percent": {"HSE06": -12, "r²SCAN": -9, "PBEsol": -10}}, "VASP's_error_in_b_in_HSE06_percent": 0}}}, "about_the_shells": "No symmetry was imposed on the runs. The approximate point group has those of the crystal's operations that keep the nearby atoms within 0.07 Å (0.2 Å in a flexible network, if its bonds match), and the main spins and their couplings within 15%, in HSE06 or on a mesh if one was run. Spins and tensors are averaged over it, since the supercell and its k-point often have less symmetry than the defect. Where they split like nuclei by more than that, the group found is too low. A shell is the nuclei of one element that lie about as far from the defect's middle and whose principal values match within about 5% of the largest, by symmetry or by chance. Its values are their mean, and its place, neighbours and axis are those of one of them. Only the defect's own atoms, those with the most spin and the most strongly coupled are given, and none that lies nearly as close to the defect's image in the next cell. The values are for one frozen structure, whose spin can be gathered on fewer atoms than ESR finds. A real centre that hops or tunnels between like distortions shows their average, and one on another of the host's sites may differ.", "approximate_point_group": "C1", "shells": [{"nucleus": "²⁷Al", "count": 1, "role": "the defect's own", "place_Å": "1.40 1.38 -0.33", "from_the_nearest_atom_with_the_most_spin_Å": 1.89, "neighbours": "6 O at 1.86 to 2.12 Å", "spin_on_each_atom": {"HSE06": -0.005, "DD-PBE0": -0.005, "r²SCAN": -0.005, "PBEsol": -0.004}, "spin_in_its_sphere_in_HSE06": {"s": -0.002, "p": -0.003, "d": -0.001}, "isotropic_a_MHz": {"HSE06": -13.9, "DD-PBE0": -13.3, "r²SCAN": -13.5, "PBEsol": -12.3}, "axial_b_MHz": {"HSE06": 0.83, "DD-PBE0": 0.84, "r²SCAN": 0.74, "PBEsol": 0.77}, "principal_values_in_HSE06_MHz": [-15.0, -14.4, -12.2], "axis_of_b_in_HSE06": "0.15 0.79 -0.60", "quadrupole_coupling_eQVzz/h_MHz": {"HSE06": -3.01, "DD-PBE0": -3.03, "r²SCAN": -3.05, "PBEsol": -3.22}, "η_in_HSE06": 0.53}, {"nucleus": "⁸⁹Y", "count": 1, "role": "the defect's own", "place_Å": "-1.40 -1.38 0.33", "from_the_nearest_atom_with_the_most_spin_Å": 2.57, "neighbours": "7 O at 2.16 to 2.57 Å", "spin_on_each_atom": {"HSE06": 0.008, "DD-PBE0": 0.008, "r²SCAN": 0.008, "PBEsol": 0.009}, "spin_in_its_sphere_in_HSE06": {"s": 0.001, "p": 0.008, "d": 0.003, "f": 0.001}, "isotropic_a_MHz": {"HSE06": -7.95, "DD-PBE0": -8.05, "r²SCAN": -8.62, "PBEsol": -7.88}, "axial_b_MHz": {"HSE06": -1.84, "DD-PBE0": -1.86, "r²SCAN": -2.05, "PBEsol": -1.93}, "principal_values_in_HSE06_MHz": [-11.6, -6.12, -6.09], "axis_of_b_in_HSE06": "0.80 0.58 0.12"}, {"nucleus": "¹⁷O", "count": 1, "role": "the one with the most spin in HSE06", "place_Å": "0.77 -0.06 0.72", "neighbours": "1 Al at 1.89 Å, 1 Zr at 2.17 Å and 1 Y at 2.57 Å", "spin_on_each_atom": {"HSE06": 0.57, "DD-PBE0": 0.558, "r²SCAN": 0.535, "PBEsol": 0.489}, "spin_in_its_sphere_in_HSE06": {"s": 0.011, "p": 0.475}, "isotropic_a_MHz": {"HSE06": -57.0, "DD-PBE0": -52.6, "r²SCAN": -84.4, "PBEsol": -37.1}, "core's_part_of_a_in_HSE06_MHz": 76.5, "axial_b_MHz": {"HSE06": -89.2, "DD-PBE0": -87.2, "r²SCAN": -83.9, "PBEsol": -74.0}, "principal_values_in_HSE06_MHz": [-235, 32.5, 31.7], "axis_of_b_in_HSE06": "0.92 -0.08 0.37", "quadrupole_coupling_eQVzz/h_MHz": {"HSE06": -9.61, "DD-PBE0": -9.35, "r²SCAN": -8.78, "PBEsol": -7.65}, "η_in_HSE06": 0.62}, {"nucleus": "¹⁷O", "count": 1, "place_Å": "2.69 -0.08 1.75", "from_the_nearest_atom_with_the_most_spin_Å": 2.18, "neighbours": "3 Zr at 2.11 to 2.17 Å and 1 O at 2.18 Å", "spin_on_each_atom": {"HSE06": 0.408, "DD-PBE0": 0.411, "r²SCAN": 0.409, "PBEsol": 0.399}, "spin_in_its_sphere_in_HSE06": {"s": 0.011, "p": 0.353}, "isotropic_a_MHz": {"HSE06": -69.2, "DD-PBE0": -64.8, "r²SCAN": -86.0, "PBEsol": -48.1}, "core's_part_of_a_in_HSE06_MHz": 57.7, "axial_b_MHz": {"HSE06": -67.2, "DD-PBE0": -67.3, "r²SCAN": -66.9, "PBEsol": -62.8}, "principal_values_in_HSE06_MHz": [-204, -2.19, -1.93], "axis_of_b_in_HSE06": "0.78 -0.20 0.59", "quadrupole_coupling_eQVzz/h_MHz": {"HSE06": -5.7, "DD-PBE0": -5.74, "r²SCAN": -5.61, "PBEsol": -5.31}, "η_in_HSE06": 0.24}, {"nucleus": "⁹¹Zr", "count": 1, "place_Å": "1.04 -1.01 2.65", "from_the_nearest_atom_with_the_most_spin_Å": 2.17, "neighbours": "7 O at 2.03 to 2.35 Å", "spin_on_each_atom": {"HSE06": -0.02, "DD-PBE0": -0.018, "r²SCAN": -0.017, "PBEsol": -0.013}, "spin_in_its_sphere_in_HSE06": {"s": -0.003, "p": -0.001, "d": -0.015}, "isotropic_a_MHz": {"HSE06": 13.6, "DD-PBE0": 12.1, "r²SCAN": 11.0, "PBEsol": 8.33}, "axial_b_MHz": {"HSE06": -0.83, "DD-PBE0": -0.82, "r²SCAN": -0.85, "PBEsol": -0.94}, "principal_values_in_HSE06_MHz": [14.8, 14.1, 11.9], "axis_of_b_in_HSE06": "0.22 0.40 0.89", "quadrupole_coupling_eQVzz/h_MHz": {"HSE06": -36.9, "DD-PBE0": -36.8, "r²SCAN": -36.2, "PBEsol": -36.3}, "η_in_HSE06": 0.65}, {"nucleus": "⁹¹Zr", "count": 1, "place_Å": "3.64 -1.43 0.33", "from_the_nearest_atom_with_the_most_spin_Å": 3.2, "neighbours": "7 O at 2.08 to 2.22 Å", "spin_on_each_atom": {"HSE06": -0.005, "DD-PBE0": -0.005, "r²SCAN": -0.005, "PBEsol": -0.004}, "spin_in_its_sphere_in_HSE06": {"s": -0.001, "d": -0.003}, "isotropic_a_MHz": {"HSE06": 5.05, "DD-PBE0": 4.81, "r²SCAN": 5.02, "PBEsol": 4.69}, "axial_b_MHz": {"HSE06": 0.22, "DD-PBE0": 0.21, "r²SCAN": 0.25, "PBEsol": 0.21}, "principal_values_in_HSE06_MHz": [5.48, 4.98, 4.67], "axis_of_b_in_HSE06": "-0.27 0.82 0.50", "quadrupole_coupling_eQVzz/h_MHz": {"HSE06": -22.3, "DD-PBE0": -22.3, "r²SCAN": -22.3, "PBEsol": -22.1}, "η_in_HSE06": 0.62}, {"nucleus": "⁹¹Zr", "count": 1, "place_Å": "3.24 1.60 2.95", "from_the_nearest_atom_with_the_most_spin_Å": 3.72, "neighbours": "7 O at 2.03 to 2.33 Å", "spin_on_each_atom": {"HSE06": -0.001, "DD-PBE0": 0.0, "r²SCAN": -0.001, "PBEsol": 0.001}, "spin_in_its_sphere_in_HSE06": {"d": -0.001}, "isotropic_a_MHz": {"HSE06": 1.34, "DD-PBE0": 1.34, "r²SCAN": 2.34, "PBEsol": 2.24}, "axial_b_MHz": {"HSE06": -1.2, "DD-PBE0": -1.22, "r²SCAN": -1.23, "PBEsol": -1.28}, "principal_values_in_HSE06_MHz": [2.73, 2.35, -1.07], "axis_of_b_in_HSE06": "-0.08 0.86 0.51", "quadrupole_coupling_eQVzz/h_MHz": {"HSE06": -28.5, "DD-PBE0": -28.5, "r²SCAN": -28.2, "PBEsol": -28.2}, "η_in_HSE06": 0.21}, {"nucleus": "⁹¹Zr", "count": 1, "place_Å": "5.73 1.15 5.16", "from_the_nearest_atom_with_the_most_spin_Å": 6.76, "neighbours": "7 O at 2.05 to 2.28 Å", "spin_on_each_atom": {"HSE06": 0.0, "DD-PBE0": 0.0, "r²SCAN": 0.0, "PBEsol": 0.001}, "isotropic_a_MHz": {"HSE06": -1.16, "DD-PBE0": -1.25, "r²SCAN": -1.45, "PBEsol": -1.79}, "axial_b_MHz": {"HSE06": -0.23, "DD-PBE0": -0.25, "r²SCAN": -0.31, "PBEsol": -0.41}, "principal_values_in_HSE06_MHz": [-1.63, -0.94, -0.92], "axis_of_b_in_HSE06": "0.57 0.16 0.80", "quadrupole_coupling_eQVzz/h_MHz": {"HSE06": -24.0, "DD-PBE0": -23.9, "r²SCAN": -23.5, "PBEsol": -23.4}, "η_in_HSE06": 0.11}], "agreement_between_methods": {"about": "Each is against HSE06. The overlap is 1 − Σ|s − s′|/Σ(|s| + |s′|) over all atoms, and is 1 where their spins are the same. The counts and the mean are over the shells above that have a principal value of 5 MHz or more in HSE06, and the mean is of the changes' sizes, in the principal value whose axis lies nearest to that of HSE06's largest. DD-PBE0 has nearly HSE06's share of exact exchange in this host, so their agreement is little test.", "DD-PBE0": {"overlap_of_the_atoms'_spins": 0.99, "shells_with_the_same_sign_of_a": "6 of 6", "same_strongest_shell": true, "mean_change_in_the_largest_principal_value_percent": 4}, "r²SCAN": {"overlap_of_the_atoms'_spins": 0.97, "shells_with_the_same_sign_of_a": "6 of 6", "same_strongest_shell": true, "mean_change_in_the_largest_principal_value_percent": 8}, "PBEsol": {"overlap_of_the_atoms'_spins": 0.91, "shells_with_the_same_sign_of_a": "6 of 6", "same_strongest_shell": true, "mean_change_in_the_largest_principal_value_percent": 15}}, "host_crystal": {"space_group": "P2_1/c", "primitive_cell_Å": ["5.1534 0.0000 -0.0098", "0.0000 5.2249 0.0000", "-0.8617 0.0000 5.2606"], "supercell_matrix": [[-1, -2, -1], [1, -2, 1], [-2, 1, 1]], "nearest_image_Å": 12.5}, "run_times": ["a rough start in PBEsol or PBEsol+U, an HSE06 relaxation, and the couplings in HSE06 and then in the three other methods, in VASP (144 atoms): 8,844 s on 16 vCPUs (AMD EPYC)."]}